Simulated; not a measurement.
{"formula": "LaAg6Si2", "space_group": "P4/mmm", "property": "optical response and colour of a metal", "method": {"name": "r²SCAN", "program": "dft", "known_error": "In our tests on 21 metals, its reflectance near 633 nm missed the measured one by 4 percentage points in the median, but by 19 to 28 in copper, TiN and AuAl₂, and in an earlier test by 38 in VN."}, "notes": ["The spectrum is that of independent particles, without local fields or spin–orbit coupling. The free electrons' damping isn't calculated, but taken as 0.1 eV. The transitions between bands are smeared by 0.1 eV, and their lifetimes, which would smooth peaks and dips, are left out.", "A reflectance is a flat surface's at normal incidence, and the colour is that of its mirror reflection in daylight. They and ε are means over polarisations. The film is free-standing and has that mean ε, and the sunlight is AM1.5G. The sphere is far smaller than the wavelength, and a value for a range is a mean over photon energy.", "r²SCAN puts the filled d bands of Ag too high, so any transitions from them begin too low, in a true metal by some tenths of an eV. r²SCAN misplaces the f levels of La, so the transitions from or to them are unreliable.", "The lowest plasmon is taken as the first energy at which ε₁ rises through zero with an ε₂ under 2, or under 5 if that zero is sharp. The strongest peak of energy loss can lie far higher. Over 8 eV ε₁ often grazes zero, so the plasmon can be many eV wide, and another zero could have counted. Its energy hasn't been tested against measurement."], "structure": {"cell": {"a": 4.302, "c": 9.114}, "sites": [["La", "1a", 0, 0, 0], ["Ag", "1b", 0, 0, 0.5], ["Ag", "1d", 0.5, 0.5, 0.5], ["Ag", "4i", 0, 0.5, 0.288], ["Si", "2h", 0.5, 0.5, 0.1289]], "relaxed_in": "r²SCAN", "starting_structure": "a calculated one from the Alexandria database"}, "values": {"unscreened_plasma_energy_of_free_electrons_eV": 4.9, "least_unscreened_plasma_energy_over_polarisations_eV": 4.6, "polarisation_of_plasmon_and_onset": "along c", "lowest_plasmon_eV": 10.57, "interband_onset_eV": null, "reflectance_percent": {"450 nm": 54, "550 nm": 57, "633 nm": 54, "650 nm": 55}, "permittivity_at_633_nm": {"ε1": -4.1, "ε2": 14}, "interband_ε2": {"0.5 eV": 80, "0.75 eV": 43, "1 eV": 26, "1.25 eV": 22, "1.5 eV": 18, "2 eV": 14, "3 eV": 8.0, "5 eV": 5.8}, "plasmonic_quality_−ε1/ε2_at_633_nm": 0.29, "colour_CIELAB": {"L*": 80, "a*": -3, "b*": 3, "C*": 4}, "sunlight_absorbed_by_an_opaque_piece_percent": 36, "daylight_through_a_10_nm_film_percent": 30, "width_of_hyperbolic_range_eV": 0.0, "absorption_of_a_small_sphere_in_water_um2_per_um3": {"400 to 700 nm": 23, "700 to 1350 nm": 5.9}, "mean_interband_ε2_from_800_to_2500_nm": 32}, "ground_state": {"method": "r²SCAN", "program": "dft", "energy_above_hull_meV_per_atom": 41, "magnetic_order": "none"}, "notes_on_the_results": {"notes": ["The free electrons' plasma energy is 4.90 eV (4.6 across c and 5.4 along c). The plasmon is given for light polarised along c, where the crystal conducts best. With the transitions between bands, the lowest plasmon lies at 10.57 eV, where that polarisation's ε₁ rises through zero and ε₂, with the free electrons' part, is 1.6.", "For light polarised along c, the ε₂ of the transitions between bands is already over 1 at 0.3 eV, the lowest energy that is looked at, so no onset is given. A clear window, in which it stays under 1 just above the plasmon, is looked for only where the plasmon lies under 5 eV.", "At 633 nm, by axis, ε is −0.83 + 13i across c and −11 + 16i along c. Depending on the polarisation, it reflects 48% across c and 66% along c, a contrast of 17 points by the unrounded values.", "The absorption of a small sphere of it in water has no strong, clear peak between 0.5 and 5 eV, but rises to 78 μm² per μm³ by 5 eV. The sphere's plasmon needs ε₁ near −3.5 and a small ε₂."]}, "run_times": {"this_property": ["r²SCAN single point with independent-particle optics (9 atoms, 384 k-points, 192-point k-mesh for the optics, 131 bands, k·p interpolation between the k-points): 86 s on 4 vCPUs (AMD EPYC)."]}}